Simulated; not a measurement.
{"material": "amorphous SiO₂/largely crystalline HfO₂ with an oxide layer of 50% Tm and 50% Y", "family": "dipole layers between amorphous silica and largely crystalline hafnia", "design": {"dopant": "Y", "codopant": "Tm", "share": 50}, "added_cations_1e14_per_cm2": {"Tm": 3.63, "Y": 3.63}, "method": "Learned potentials made this structure. NEP89 quenched the two films, and PET-MAD relaxed them, and then, with every mass set to 25 u, melted the middle of the stack at 5000 K, held it at 3200 K for 4.5 ps, cooled it to 1400 K in 9 ps and then to 100 K, and relaxed it. r²SCAN in our DFT code at 500 eV (PAW, Γ point, dipole correction) then relaxed it for up to 12 steps, towards 0.12 eV/Å. Atoms tagged 0 stayed where the potentials put them, and those tagged 2 moved as one body. The undoped stacks' and crystalline oxides' values were calculated beforehand in our DFT code, with the same PAW files. A threshold shift is the vacuum step of a blank, which is the same stack with a layer of HfO₂, less this stack's. The learned potential is poor for open 4f shells, so it melted Lu in place of Tm, and only the DFT relaxation tells the two apart. There Tm is trivalent, with its 4f electrons held in the core, so their levels are left out of the gap.", "check_against_measurements": "This method missed its check: for six elements, differences between mean shifts were 0.32 V off, where 0.25 was allowed and predicting no change gives 0.44. That supports a large change's direction, and not its size. The other quantities are unchecked. No measured shift was compared for Tm. Measured with Y alone, in other stacks: −0.14 V for 0.1 nm of its oxide, and −0.22 V for 0.7 nm (Zheng et al., IEEE Transactions on Electron Devices, 2022).", "limits": "There is no silicon channel, gate metal or fixed charge, and the layer was put at the interface by hand. The potentials have no explicit long-range electrostatics. PET-MAD's energies favour large dipoles more than r²SCAN's do, so it probably exaggerates differences between layers. The slab's free faces can set its gap. The melt's height is fixed by an assumed volume for each oxide, which the added thickness mostly repeats.", "note": "This is one small glass. Its step scatters from glass to glass by 0.6 to 1.2 V, depending on the layer, so only the mean of many is a prediction. A state's shares are as our DFT code divides it among the atoms, and another division would give other shares.", "caution": "Some of these results are doubtful; see the notes after them.", "zero_of_the_shifts": "The blank only adds HfO₂ to HfO₂, which should shift nothing, yet its vacuum step lies 0.26 ± 0.05 V from that of the stack with no layer, for an unknown cause. So the zero of these shifts is unsure by about that much, and those from the blank were mostly more negative than the measured ones.", "threshold_shift_of_all_cells_V": {"mean": -0.305, "standard_error": 0.077, "cells": 127, "mean_from_the_stack_with_no_layer": -0.043}, "r2SCAN": {"vacuum_step_hafnia_less_silica_eV": -1.148, "slab_gap_eV": 4.105, "highest_filled_state_shares": {"O": 0.95, "Si": 0.03, "Hf": 0.0, "Y": 0.03, "Tm": 0.0}, "lowest_empty_state_shares": {"O": 0.4, "Si": 0.0, "Hf": 0.59, "Y": 0.0, "Tm": 0.01}, "threshold_shift_V": -0.436, "largest_force_left_eV_per_angstrom": 0.772, "dopants": {"Tm": {"effective_coordination_number": 5.33, "oxygen_bond_angstrom": 2.246, "share_of_its_oxygens_on_Si": 0.43, "share_of_its_oxygens_on_Hf": 0.67}, "Y": {"effective_coordination_number": 5.49, "oxygen_bond_angstrom": 2.304, "share_of_its_oxygens_on_Si": 0.63, "share_of_its_oxygens_on_Hf": 0.37}}, "Si_O_Si_bridges": 42, "oxygens_on_one_Si": 13, "O_O_bonds": 0}, "structure_from_the_learned_potentials": {"cell_angstrom": [10.5, 10.5, 29.0], "elements": "O O Si O O O O Si O O O Si O O O Si O Si Si O O O O O O O Si O Si Si O O O Si O O Si O Si O Si O O O O Si O O Si O Si O O O O Si O O Si O O Si Si O O Si Si O Si Si O O O Hf O Hf O Hf Hf Hf Hf Hf O O O O O Hf O O O O O O O Hf O Hf O Hf O Hf O O Hf O Hf O Hf O O O Hf O O O O Hf O O O O O Hf O Hf Hf O O O Hf O Hf O O O O Hf O Hf O O O O Y O O O O O O Tm Tm O Y Y Tm O Y O O Tm O O", "tags": "01110110011110011111010011011001010100000110011000001100011110110000110111122212122222121112121122212221112212111122212212121121121111112222212111111111111111111111", "positions_angstrom": [[8.967, 6.445, 8.2], [0.049, 8.548, 11.992], [3.174, 3.585, 11.519], [4.797, 6.694, 9.842], [9.405, 0.626, 8.086], [8.163, 5.734, 12.375], [9.233, 4.821, 10.273], [9.169, 3.607, 6.331], [5.308, 5.463, 5.372], [4.271, 2.043, 14.881], [7.342, 8.257, 12.893], [7.246, 6.996, 11.856], [2.558, 6.288, 11.475], [7.286, 8.563, 7.964], [1.901, 3.538, 7.613], [0.627, 10.036, 11.846], [8.473, 0.563, 10.536], [2.077, 4.375, 8.995], [9.598, 10.468, 9.54], [2.953, 9.482, 9.785], [4.008, 9.13, 7.453], [3.697, 4.578, 8.968], [6.119, 5.39, 7.805], [0.86, 5.498, 8.873], [4.81, 10.418, 11.428], [7.439, 0.812, 12.968], [3.455, 10.267, 8.448], [8.542, 2.948, 11.975], [3.49, 9.478, 11.316], [6.698, 5.622, 6.253], [3.082, 10.198, 5.291], [0.492, 0.188, 10.345], [2.336, 0.606, 7.624], [7.705, 1.559, 11.59], [7.866, 4.524, 5.906], [10.316, 0.509, 12.885], [9.377, 0.523, 6.459], [7.292, 7.122, 5.897], [1.704, 3.716, 6.01], [3.676, 7.601, 5.157], [1.979, 0.696, 6.029], [2.238, 9.999, 12.266], [5.714, 6.511, 12.236], [3.804, 6.419, 7.337], [4.608, 0.813, 8.971], [3.315, 3.294, 14.638], [6.372, 1.969, 10.739], [8.884, 2.026, 6.007], [8.414, 7.812, 8.874], [9.402, 3.874, 7.916], [4.685, 5.792, 8.528], [0.396, 0.261, 5.882], [1.894, 3.714, 10.483], [2.616, 3.346, 13.096], [2.661, 4.949, 5.447], [9.754, 5.168, 8.821], [0.123, 4.007, 5.649], [10.464, 4.523, 12.633], [10.298, 7.252, 15.681], [4.346, 4.667, 11.58], [7.673, 7.385, 10.321], [7.172, 8.71, 6.33], [9.07, 4.496, 11.829], [3.771, 2.17, 11.077], [8.358, 9.813, 5.961], [4.127, 9.036, 5.836], [3.829, 6.07, 5.754], [2.122, 2.226, 5.454], [4.207, 6.364, 11.369], [4.949, 1.26, 10.512], [5.762, 9.239, 5.664], [9.553, 8.869, 9.237], [7.258, 9.905, 15.637], [8.306, 2.645, 17.267], [4.298, 9.721, 15.191], [3.883, 9.433, 22.308], [0.381, 5.552, 23.788], [2.13, 1.596, 23.411], [4.213, 8.147, 18.381], [7.378, 4.189, 22.318], [5.584, 5.465, 19.71], [2.131, 6.848, 23.416], [9.121, 5.599, 21.836], [7.383, 7.996, 23.843], [9.119, 0.348, 21.825], [0.381, 7.994, 23.839], [4.081, 9.588, 20.128], [0.38, 4.186, 22.313], [7.259, 9.818, 20.268], [4.06, 8.118, 11.935], [7.316, 4.634, 20.23], [5.634, 8.318, 22.027], [6.211, 6.886, 18.36], [2.13, 5.598, 21.833], [8.853, 9.33, 18.341], [0.292, 8.631, 18.19], [7.378, 2.744, 23.841], [7.38, 9.435, 22.308], [9.127, 3.072, 22.024], [7.323, 8.449, 17.016], [9.13, 8.318, 22.024], [0.38, 9.434, 22.31], [7.375, 0.302, 23.782], [0.459, 4.352, 20.196], [5.488, 0.844, 15.91], [0.415, 9.926, 19.988], [9.126, 1.598, 23.41], [5.629, 3.072, 22.027], [2.395, 0.237, 19.702], [5.632, 5.6, 21.835], [8.531, 4.483, 17.738], [3.932, 6.862, 16.877], [0.814, 1.6, 16.688], [9.806, 1.596, 18.261], [3.882, 0.299, 23.781], [2.132, 3.069, 22.022], [0.381, 2.742, 23.834], [8.91, 0.36, 19.642], [5.628, 0.349, 21.823], [3.881, 7.993, 23.839], [5.316, 4.218, 18.118], [2.131, 8.319, 22.024], [2.645, 7.338, 14.289], [5.632, 6.848, 23.421], [2.406, 9.122, 18.385], [3.716, 3.002, 18.57], [5.628, 1.594, 23.411], [0.617, 10.136, 16.852], [3.825, 4.29, 20.213], [0.372, 0.301, 23.781], [5.678, 0.47, 19.56], [3.966, 1.624, 20.058], [2.018, 5.596, 19.709], [2.084, 1.708, 18.319], [0.465, 6.855, 19.246], [4.793, 1.39, 17.714], [7.377, 5.552, 23.798], [9.129, 6.849, 23.42], [3.877, 2.741, 23.841], [3.881, 4.185, 22.315], [2.128, 0.346, 21.828], [3.811, 6.784, 19.741], [3.88, 5.551, 23.79], [5.756, 9.501, 17.967], [5.126, 8.092, 13.98], [0.24, 5.885, 14.978], [4.096, 4.687, 15.074], [10.231, 8.469, 14.625], [6.816, 2.323, 16.045], [2.421, 4.611, 18.018], [6.457, 7.254, 15.62], [8.592, 9.738, 13.732], [2.291, 5.75, 15.932], [1.933, 3.428, 15.538], [2.024, 9.392, 15.127], [0.996, 6.699, 12.808], [9.229, 5.354, 19.519], [7.344, 1.57, 18.981], [0.327, 2.551, 13.744], [9.152, 7.398, 16.83], [1.518, 1.012, 14.91], [5.573, 5.528, 16.451], [9.736, 2.443, 15.734], [1.153, 7.572, 16.615]]}, "structure_after_r2SCAN": {"cell_angstrom": [10.5, 10.5, 29.0], "elements": "O O Si O O O O Si O O O Si O O O Si O Si Si O O O O O O O Si O Si Si O O O Si O O Si O Si O Si O O O O Si O O Si O Si O O O O Si O O Si O O Si Si O O Si Si O Si Si O O O Hf O Hf O Hf Hf Hf Hf Hf O O O O O Hf O O O O O O O Hf O Hf O Hf O Hf O O Hf O Hf O Hf O O O Hf O O O O Hf O O O O O Hf O Hf Hf O O O Hf O Hf O O O O Hf O Hf O O O O Y O O O O O O Tm Tm O Y Y Tm O Y O O Tm O O", "tags": "01110110011110011111010011011001010100000110011000001100011110110000110111122212122222121112121122212221112212111122212212121121121111112222212111111111111111111111", "positions_angstrom": [[8.967, 6.445, 8.2], [0.131, 8.451, 11.84], [3.308, 3.686, 11.447], [4.855, 6.727, 9.799], [9.405, 0.626, 8.086], [8.204, 5.706, 12.406], [9.201, 4.804, 10.253], [9.169, 3.607, 6.331], [5.308, 5.463, 5.372], [4.886, 2.139, 14.09], [7.422, 8.292, 12.733], [7.313, 6.972, 11.816], [2.71, 6.178, 11.498], [7.286, 8.563, 7.964], [1.901, 3.538, 7.613], [0.744, 9.919, 11.716], [8.547, 0.533, 10.595], [2.074, 4.375, 8.988], [9.627, 10.461, 9.527], [2.995, 9.45, 9.776], [4.008, 9.13, 7.453], [3.686, 4.588, 8.953], [6.119, 5.39, 7.805], [0.86, 5.498, 8.873], [4.872, 10.438, 11.406], [7.501, 0.83, 13.015], [3.455, 10.267, 8.448], [8.667, 2.917, 11.955], [3.625, 9.424, 11.267], [6.698, 5.622, 6.253], [3.082, 10.198, 5.291], [0.57, 0.159, 10.26], [2.336, 0.606, 7.624], [7.744, 1.556, 11.61], [7.866, 4.524, 5.906], [10.476, 0.388, 12.785], [9.377, 0.523, 6.459], [7.292, 7.122, 5.897], [1.704, 3.716, 6.01], [3.676, 7.601, 5.157], [1.979, 0.696, 6.029], [2.337, 9.892, 12.218], [5.818, 6.465, 12.248], [3.804, 6.419, 7.337], [4.608, 0.813, 8.971], [3.947, 3.386, 14.344], [6.428, 1.958, 10.737], [8.884, 2.026, 6.007], [8.414, 7.812, 8.874], [9.402, 3.874, 7.916], [4.685, 5.792, 8.528], [0.396, 0.261, 5.882], [1.939, 3.714, 10.49], [2.829, 3.598, 13.069], [2.661, 4.949, 5.447], [9.754, 5.168, 8.821], [0.123, 4.007, 5.649], [10.545, 4.594, 12.529], [10.749, 7.179, 15.643], [4.571, 4.658, 11.396], [7.698, 7.317, 10.282], [7.172, 8.71, 6.33], [9.115, 4.504, 11.81], [3.809, 2.201, 11.074], [8.358, 9.813, 5.961], [4.127, 9.036, 5.836], [3.829, 6.07, 5.754], [2.122, 2.226, 5.454], [4.348, 6.37, 11.341], [4.981, 1.28, 10.502], [5.762, 9.239, 5.664], [9.552, 8.867, 9.239], [7.691, 10.081, 15.401], [8.717, 2.855, 16.687], [4.649, 9.917, 14.899], [4.321, 9.778, 21.775], [0.82, 5.897, 23.255], [2.568, 1.942, 22.878], [4.646, 8.452, 17.787], [7.817, 4.534, 21.785], [5.982, 5.752, 19.179], [2.57, 7.194, 22.883], [9.559, 5.945, 21.303], [7.821, 8.342, 23.31], [9.557, 0.694, 21.292], [0.819, 8.34, 23.306], [4.547, 9.905, 19.62], [0.819, 4.531, 21.78], [7.713, 10.163, 19.735], [4.235, 8.082, 11.839], [7.758, 4.934, 19.685], [6.072, 8.664, 21.494], [6.842, 7.234, 18.1], [2.568, 5.944, 21.3], [9.361, 9.627, 17.837], [0.794, 8.926, 17.828], [7.817, 3.089, 23.308], [7.819, 9.78, 21.775], [9.566, 3.418, 21.491], [7.82, 8.548, 16.813], [9.568, 8.664, 21.491], [0.818, 9.779, 21.777], [7.814, 0.647, 23.249], [0.805, 4.733, 19.64], [6.036, 1.038, 15.282], [0.866, 10.278, 19.504], [9.565, 1.944, 22.877], [6.067, 3.418, 21.494], [2.876, 0.563, 19.227], [6.07, 5.946, 21.302], [8.599, 4.723, 17.064], [4.687, 7.202, 16.204], [1.296, 1.854, 16.258], [10.254, 1.928, 17.763], [4.32, 0.644, 23.248], [2.571, 3.415, 21.488], [0.819, 3.088, 23.301], [9.362, 0.681, 19.119], [6.066, 0.695, 21.29], [4.32, 8.339, 23.306], [5.651, 4.569, 17.545], [2.569, 8.665, 21.491], [2.948, 7.513, 14.04], [6.071, 7.193, 22.888], [2.883, 9.479, 17.859], [4.061, 3.305, 17.875], [6.067, 1.94, 22.878], [1.052, 10.394, 16.348], [4.226, 4.584, 19.666], [0.811, 0.647, 23.248], [6.11, 0.766, 18.976], [4.458, 1.951, 19.405], [2.428, 5.958, 19.256], [2.403, 2.028, 17.97], [0.938, 7.306, 19.037], [5.231, 1.661, 17.03], [7.816, 5.898, 23.265], [9.568, 7.195, 22.887], [4.316, 3.087, 23.308], [4.319, 4.531, 21.782], [2.566, 0.692, 21.295], [4.244, 7.086, 19.124], [4.319, 5.897, 23.257], [6.207, 9.729, 17.516], [5.305, 8.005, 14.053], [0.798, 5.824, 14.966], [4.753, 4.808, 14.622], [10.357, 8.264, 14.509], [7.167, 2.842, 15.462], [2.776, 5.027, 17.569], [7.194, 7.297, 15.336], [8.801, 9.624, 13.557], [3.003, 5.943, 15.604], [3.067, 3.335, 15.734], [2.383, 9.638, 14.701], [1.117, 6.691, 12.763], [9.593, 5.794, 18.933], [7.778, 1.83, 18.34], [0.579, 2.506, 13.24], [9.701, 7.284, 16.916], [1.97, 1.34, 14.434], [6.693, 5.228, 15.819], [10.232, 2.694, 15.232], [1.651, 7.745, 16.354]]}, "notes_on_the_results": {"known_limit": "Where our DFT code holds a lanthanide's 4f shell in the core, it uses pslibrary's PAW files with an added f projector. That projector was set by agreement with VASP, so a repeat in VASP isn't wholly independent. "}, "run_times": ["melt and quench of 2 cells with the learned potential PET-MAD, 64 runs (164 atoms): 2,358 to 5,002 s each on 4 vCPUs (AMD EPYC, Intel Xeon).", "r²SCAN relaxation in our DFT code, 128 runs (164 atoms): 153 to 1,364 s each on 16 vCPUs (AMD EPYC, Intel Xeon).", "HSE06 single point in our DFT code, 4 runs (164 atoms): 832 to 1,126 s each on 16 vCPUs (AMD EPYC, Intel Xeon)."]}